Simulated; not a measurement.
{"series": "recombinative desorption, as the strain changes (reaction: Cl* + H* → HCl(g); crystal: Si; face: (001)-2×1; cover of the other sites: none; at neighbouring atoms of two dimers in one row (Si–Cl and Si–H))", "what_changes": "the strain", "about": "These values are gathered from the members' own records, and the series may have further members that aren't given here. A pair of members is compared in the methods that have both. The methods disagree on it if two put it in opposite orders, each by more than any stated margin, and it's otherwise too close to tell if one is within that margin. Signs are counted likewise. A percentage is null where the mean size is within the margin. Agreement between methods doesn't show that they're right.", "quantities": [{"quantity": "the largest rise on the whole way from the reactants to the products, any desorption included, in eV", "methods_and_checks": ["Plane-wave PAW DFT on slabs in the DFT code, with no zero-point terms. A learned potential proposed the structures, r²SCAN+rVV10 converged them, and any other method is a single point on those. This sort of step missed our check against measurements. Against 6 measured barriers to the desorption of H₂ from Si, Ge and diamond, and of HCl and HBr from Ge, with zero-point terms added and the lowest of our mechanisms for each, r²SCAN+rVV10 was off by 0.33 eV on average (15% of their mean size), and too high in 4. On the same structures the error was 0.34 eV (15%) in HSE06-D3(BJ), 0.43 eV (19%) in rev-vdW-DF2, 0.49 eV (21%) in RPBE. Of 8 differences over 0.3 eV between those cases, r²SCAN+rVV10 had the right sign in 8, and was off by 0.63 eV (39%) on average. Most of the references rest on desorption peaks with an assumed prefactor, and are uncertain by about 15%. The largest misses, on diamond, are each for one mechanism. RPBE has no dispersion term, so can put a state that dispersion binds, as it does a large adsorbed molecule, far too high. The methods' agreement is therefore also counted without it."], "members": [{"member": "strained by −3.0% in its plane", "note": "No saddle was found. Its own record lists a doubt.", "r²SCAN+rVV10": 2.64, "HSE06-D3(BJ)": 2.54, "rev-vdW-DF2": 2.19, "RPBE": 1.83}, {"member": "strained by −1.5% in its plane", "note": "No path was found."}, {"member": "none", "note": "No saddle was found.", "r²SCAN+rVV10": 2.8, "HSE06-D3(BJ)": 2.67, "rev-vdW-DF2": 2.35, "RPBE": 2.03}, {"member": "strained by +1.5% in its plane", "note": "No saddle was found.", "r²SCAN+rVV10": 2.87, "HSE06-D3(BJ)": 2.73, "rev-vdW-DF2": 2.42, "RPBE": 2.12}, {"member": "strained by +3.0% in its plane", "note": "Its own record lists a doubt. In one of its states a bare dimer is flat, and the methods disagree on what that costs.", "r²SCAN+rVV10": 2.87, "HSE06-D3(BJ)": 2.81, "rev-vdW-DF2": 2.58, "RPBE": 2.32}], "agreement": {"margin": 0.03, "all methods but RPBE": {"on_each_member's_sign": {"agree": 4, "disagree": 0}, "on_each_pair's_order": {"agree": 5, "disagree": 0, "too_close_to_tell": 1}}, "all methods": {"on_each_member's_sign": {"agree": 4, "disagree": 0}, "on_each_pair's_order": {"agree": 5, "disagree": 0, "too_close_to_tell": 1}}, "HSE06-D3(BJ) against r²SCAN+rVV10": {"on_each_member's_sign": {"agree": 4, "disagree": 0}, "on_each_pair's_order": {"agree": 5, "disagree": 0, "too_close_to_tell": 1}, "mean_difference": -0.108, "mean_absolute_difference_as_percent_of_the_mean_size": 3.8, "mean_absolute_difference_in_changes_between_members_as_percent_of_their_mean_size": 35.5}, "rev-vdW-DF2 against r²SCAN+rVV10": {"on_each_member's_sign": {"agree": 4, "disagree": 0}, "on_each_pair's_order": {"agree": 5, "disagree": 0, "too_close_to_tell": 1}, "mean_difference": -0.41, "mean_absolute_difference_as_percent_of_the_mean_size": 14.7, "mean_absolute_difference_in_changes_between_members_as_percent_of_their_mean_size": 63.2}, "RPBE against r²SCAN+rVV10": {"on_each_member's_sign": {"agree": 4, "disagree": 0}, "on_each_pair's_order": {"agree": 5, "disagree": 0, "too_close_to_tell": 1}, "mean_difference": -0.72, "mean_absolute_difference_as_percent_of_the_mean_size": 25.8, "mean_absolute_difference_in_changes_between_members_as_percent_of_their_mean_size": 105.3}}}, {"quantity": "the reaction energy, in eV", "methods_and_checks": ["Plane-wave PAW DFT on slabs in the DFT code, with no zero-point terms. A learned potential proposed the structures, r²SCAN+rVV10 converged them, and any other method is a single point on those. This sort of step missed our check against measurements. Against 6 measured barriers to the desorption of H₂ from Si, Ge and diamond, and of HCl and HBr from Ge, with zero-point terms added and the lowest of our mechanisms for each, r²SCAN+rVV10 was off by 0.33 eV on average (15% of their mean size), and too high in 4. On the same structures the error was 0.34 eV (15%) in HSE06-D3(BJ), 0.43 eV (19%) in rev-vdW-DF2, 0.49 eV (21%) in RPBE. Of 8 differences over 0.3 eV between those cases, r²SCAN+rVV10 had the right sign in 8, and was off by 0.63 eV (39%) on average. Most of the references rest on desorption peaks with an assumed prefactor, and are uncertain by about 15%. The largest misses, on diamond, are each for one mechanism. RPBE has no dispersion term, so can put a state that dispersion binds, as it does a large adsorbed molecule, far too high. The methods' agreement is therefore also counted without it."], "members": [{"member": "strained by −3.0% in its plane", "note": "Its own record lists a doubt.", "r²SCAN+rVV10": 2.64, "HSE06-D3(BJ)": 2.54, "rev-vdW-DF2": 2.19, "RPBE": 1.83}, {"member": "strained by −1.5% in its plane", "note": "Its own record lists a doubt.", "r²SCAN+rVV10": 2.72, "HSE06-D3(BJ)": 2.6, "rev-vdW-DF2": 2.27, "RPBE": 1.94}, {"member": "none", "r²SCAN+rVV10": 2.8, "HSE06-D3(BJ)": 2.67, "rev-vdW-DF2": 2.35, "RPBE": 2.03}, {"member": "strained by +1.5% in its plane", "r²SCAN+rVV10": 2.87, "HSE06-D3(BJ)": 2.73, "rev-vdW-DF2": 2.42, "RPBE": 2.12}, {"member": "strained by +3.0% in its plane", "note": "Its own record lists a doubt. In one of its states a bare dimer is flat, and the methods disagree on what that costs.", "r²SCAN+rVV10": 2.87, "HSE06-D3(BJ)": 2.81, "rev-vdW-DF2": 2.58, "RPBE": 2.32}], "agreement": {"margin": 0.03, "all methods but RPBE": {"on_each_member's_sign": {"agree": 5, "disagree": 0}, "on_each_pair's_order": {"agree": 9, "disagree": 0, "too_close_to_tell": 1}}, "all methods": {"on_each_member's_sign": {"agree": 5, "disagree": 0}, "on_each_pair's_order": {"agree": 9, "disagree": 0, "too_close_to_tell": 1}}, "HSE06-D3(BJ) against r²SCAN+rVV10": {"on_each_member's_sign": {"agree": 5, "disagree": 0}, "on_each_pair's_order": {"agree": 9, "disagree": 0, "too_close_to_tell": 1}, "mean_difference": -0.11, "mean_absolute_difference_as_percent_of_the_mean_size": 4.0, "mean_absolute_difference_in_changes_between_members_as_percent_of_their_mean_size": 31.1}, "rev-vdW-DF2 against r²SCAN+rVV10": {"on_each_member's_sign": {"agree": 5, "disagree": 0}, "on_each_pair's_order": {"agree": 9, "disagree": 0, "too_close_to_tell": 1}, "mean_difference": -0.418, "mean_absolute_difference_as_percent_of_the_mean_size": 15.0, "mean_absolute_difference_in_changes_between_members_as_percent_of_their_mean_size": 52.5}, "RPBE against r²SCAN+rVV10": {"on_each_member's_sign": {"agree": 5, "disagree": 0}, "on_each_pair's_order": {"agree": 9, "disagree": 0, "too_close_to_tell": 1}, "mean_difference": -0.732, "mean_absolute_difference_as_percent_of_the_mean_size": 26.3, "mean_absolute_difference_in_changes_between_members_as_percent_of_their_mean_size": 90.2}}}]}